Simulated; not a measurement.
{"subject": "Segregation of Ni in place of Si to the coincidence interface of Si-terminated NiSi2(111) with O-terminated α-quartz SiO2(0001)", "series": ["Guests in place of Si at the coincidence interface of Si-terminated NiSi2(111) with O-terminated α-quartz SiO2(0001), in which the guest changes", "Ni in place of Si at the interfaces of NiSi2 (fluorite), in which the other material or the faces that meet changes"], "method": "Plane-wave PAW r²SCAN, at a cutoff of 540 eV, with no spin–orbit coupling, zero-point energy or entropy. The periodic cell has 179 sites and one guest for every 0.88 nm² of the interface, 10.1 Å from its images. Its size is fixed, and its second interface, whose atoms are held, is 16.6 Å away across the NiSi2. The learned potential PET-MAD proposed forms at the interface from 77 starts. r²SCAN relaxed 7 of those forms, mostly the likeliest to be lowest. The perfect crystal, in a cell of 96 sites, was searched likewise. A guest beside a vacancy wasn't tried, and a large one may lie lower there. Nor was it tried on the sites of the SiO2 or inside that, where it may lie lower. Relaxations ran to 0.015 eV/Å, looser than the program's default, on 4 k-points with a Gaussian smearing of 0.25 eV. Each energy is a single point on 24 k-points, at a smearing of 0.15 eV, with a search for lower electronic states, extrapolated to no smearing. In those the program solves a few k-points and interpolates to the rest, which isn't its default, and the search's trials take a coarser mesh. The other cells' meshes are about as dense. The other methods are such single points on r²SCAN's lowest structures, scaled to their own volume of NiSi2: PBEsol (510 eV, lengths × 1.0007) and RPBE (510 eV, lengths × 1.0174). Neighbours are an element's atoms up to 1.25 times as far as its nearest. A segregation energy is a form's energy less that of the guest's lowest form in the perfect crystal, so a negative one means that the interface binds it. Whether the guest would dissolve or precipitate isn't tested.", "known_errors": "In our tests on 6 cases at interfaces, twice the area moved the lowest segregation energy by 0.04 eV on average (8% of the mean size, and at most 0.11 eV), and the change in the work of separation by 0.07 eV on average (8% of the mean size, and at most 0.18 eV). Harder searches on other potentials found a form over 0.05 eV lower, in the bulk or at the interface, in none of 20 random cases, and on the faces in 4 of 20. None of those tests had a compound wire or SiO2. ", "lab_check": "Too few measurements could be compared to pass or fail our segregation energies at interfaces. Against the only one, a loosely measured enthalpy at Al's interface with Al₂O₃, r²SCAN bound the guest too weakly, by 57% of the measured size.", "clean_interface": {"method": "r²SCAN", "surface_cells_of_wire_and_partner": [7, 4], "angle_between_their_shortest_lattice_vectors_deg": 19.1, "wire_strain_percent": 0, "partner_principal_strains_percent": [2.4, 2.4], "wire_thickness_A": 16.6, "partner_thickness_A": 10.9, "wire_atoms_in_a_full_layer": 21, "wire_atoms_added_at_the_interface": 6, "wires_outer_layers": [{"atoms": 27, "spacing_from_the_partners_first_layer_A": 3.17}], "pairs_across_the_interface": {"Ni-O": {"shortest_A": 3.16}, "Ni-Si": {"shortest_A": 3.82}, "Si-O": {"shortest_A": 1.61, "within_2.12_A": {"pairs_per_nm2": 9.1, "mean_A": 1.64}}, "Si-Si": {"shortest_A": 3.04}}, "a_layer_of_the_wire": "It has 3 planes, over which its values are means. The outermost plane is 1.77 Å from the partner's first layer.", "work_of_separation_J_m2": 5.64, "parted_face": "The faces keep the interface's own arrangement or number of atoms, so they aren't both perfect.", "work_of_adhesion_against_a_perfect_face_J_m2": 4.92, "work_of_parting_one_layer_within_the_wire_J_m2": 2.64, "bonds_that_the_partners_bare_face_formed_A": {"O-O": [1.61, 1.61, 1.61, 1.62]}, "partner": "Every layer of it has distorted, by 0.22 to 0.83 Å.", "found_by": "learned potentials' searches over translations and the number of the wire's formula units, with the lowest forms relaxed in r²SCAN. The orientation and termination were chosen, and the interface was kept sharp.", "antisites": "The clean interface already has Ni on a site of the crystal's Si (4.9 Å from the plane). Sites here are named by their atoms in the clean cell. So a guest or vacancy in such an atom's place is really on the other sublattice, and its binding includes that antisite's removal, while the other element in its place restores the crystal's order."}, "in_the_perfect_crystal": [{"form": "in place of Si", "r²SCAN": {"site_without_the_guest": {"neighbours": "4 Ni at a mean 2.33 Å and 6 Si at a mean 2.69 Å", "Voronoi_volume_A3": 14.0}, "guest_to_neighbours_A": {"Ni": [2.49, 2.49, 2.5, 2.5], "Si": [2.53, 2.54, 2.54, 2.54, 2.54, 2.54]}, "guest_Voronoi_volume_A3": 13.4, "largest_move_of_the_host_A": 0.16, "guest_Bader_charge_e": -0.08}}], "at_the_interface": [{"form": "in place of Si, 3.6 Å from the plane", "such_places_per_nm2": 1.14, "r²SCAN": {"site_without_the_guest": {"neighbours": "4 Ni at a mean 2.33 Å and 6 Si at a mean 2.66 Å", "Voronoi_volume_A3": 13.6}, "guest_to_neighbours_A": {"Si": [2.36, 2.37, 2.44, 2.48, 2.59, 2.64], "Ni": [2.47, 2.48, 2.5, 2.52]}, "guest_Voronoi_volume_A3": 12.6, "largest_move_of_the_host_A": 0.25, "guest_Bader_charge_e": -0.16, "segregation_energy_eV": 0.88}}, {"form": "in place of Si, 3.5 Å from the plane", "such_places_per_nm2": 1.14, "r²SCAN": {"site_without_the_guest": {"neighbours": "4 Ni at a mean 2.33 Å and 6 Si at a mean 2.68 Å", "Voronoi_volume_A3": 14.0}, "guest_to_neighbours_A": {"Si": [2.38, 2.47, 2.48, 2.59, 2.59, 2.64], "Ni": [2.45, 2.48, 2.48, 2.54]}, "guest_Voronoi_volume_A3": 13.2, "largest_move_of_the_host_A": 0.21, "guest_Bader_charge_e": -0.07, "segregation_energy_eV": 0.97}}, {"form": "in place of Si, 2.2 Å from the plane", "such_places_per_nm2": 1.14, "r²SCAN": {"site_without_the_guest": {"neighbours": "4 Ni at a mean 2.34 Å and 4 Si at a mean 2.60 Å", "Voronoi_volume_A3": 15.4}, "guest_to_neighbours_A": {"Si": [2.25, 2.31, 2.39, 2.74], "Ni": [2.39, 2.41, 2.41, 2.45]}, "guest_Voronoi_volume_A3": 14.0, "largest_move_of_the_host_A": 0.28, "guest_Bader_charge_e": -0.28, "segregation_energy_eV": 1.25}}, {"form": "in place of Si, 2.0 Å from the plane", "such_places_per_nm2": 1.14, "r²SCAN": {"site_without_the_guest": {"neighbours": "4 Ni at a mean 2.36 Å and 5 Si at a mean 2.70 Å", "Voronoi_volume_A3": 14.7}, "guest_to_neighbours_A": {"Si": [2.34, 2.43, 2.46, 2.55], "Ni": [2.36, 2.37, 2.38, 2.71]}, "guest_Voronoi_volume_A3": 14.2, "largest_move_of_the_host_A": 0.18, "guest_Bader_charge_e": -0.14, "segregation_energy_eV": 1.45}}, {"form": "in place of Si, 2.1 Å from the plane", "such_places_per_nm2": 1.14, "r²SCAN": {"site_without_the_guest": {"neighbours": "4 Ni at a mean 2.31 Å and 4 Si at a mean 2.69 Å", "Voronoi_volume_A3": 15.9}, "guest_off_that_site_A": 0.37, "guest_to_neighbours_A": {"Si": [2.32, 2.33, 2.34], "Ni": [2.36, 2.38, 2.39, 2.53]}, "guest_Voronoi_volume_A3": 15.2, "largest_move_of_the_host_A": 0.2, "guest_Bader_charge_e": -0.18, "segregation_energy_eV": 1.53}}, {"form": "in place of Si, 3.6 Å from the plane", "such_places_per_nm2": 1.14, "r²SCAN": {"site_without_the_guest": {"neighbours": "5 Ni at a mean 2.38 Å and 5 Si at a mean 2.74 Å", "Voronoi_volume_A3": 14.0}, "guest_to_neighbours_A": {"Si": [2.38, 2.43, 2.54, 2.56, 2.63], "Ni": [2.44, 2.45, 2.53, 2.56, 2.71]}, "guest_Voronoi_volume_A3": 13.4, "largest_move_of_the_host_A": 0.34, "guest_Bader_charge_e": -0.07, "segregation_energy_eV": 1.61}}, {"form": "in place of Si, 2.1 Å from the plane (the roomiest site)", "such_places_per_nm2": 1.14, "r²SCAN": {"site_without_the_guest": {"neighbours": "3 Ni at a mean 2.28 Å and 3 Si at a mean 2.64 Å", "Voronoi_volume_A3": 21.5}, "guest_off_that_site_A": 0.45, "guest_to_neighbours_A": {"Si": [2.27, 2.29, 2.31], "Ni": [2.33, 2.38, 2.39]}, "guest_Voronoi_volume_A3": 19.8, "largest_move_of_the_host_A": 0.19, "guest_Bader_charge_e": -0.22, "segregation_energy_eV": 2.06}}], "lowest_form": {"segregation_energy_eV": {"r²SCAN": 0.88, "PBEsol": 0.62, "RPBE": 0.42}, "agreement": "The methods agree on the sign. In r²SCAN, PBEsol and RPBE the guest prefers the bulk. They span 0.46 eV, or 52% of the largest."}, "cohesion": {"method": "The cell is parted between its two materials by 13 Å of vacuum, with a dipole correction, and relaxed. The change in the work of separation is the guest's energy on the faces less that in its lowest form at the interface (Rice and Wang's measure), so a positive one strengthens it and a negative one embrittles it. This is ideal brittle parting, with no plasticity, and it matters only as far as the guest gathers there. r²SCAN relaxed 8 of the potential's forms on the faces. The two materials stay joined at the cell's second interface.", "lab_check": "This sort missed its lab check, of the sign of a guest's effect on adhesion. With the guest in the lowest form that counted on either face, r²SCAN (in some cases r²SCAN+rVV10) had the right sign in 12 of 13 cases where it lowers a measured adhesion, and in 6 of 11 where it raises one (3 of 11 before we found values on oxides' faces unsound, and stopped counting them). With the guest kept on the wire's face those were 9 of 13 and 9 of 11. Most of the measurements are loose, and a bare face can be far more reactive than a real one.", "doubts": ["The bare oxygen-rich face is far more reactive than a real one, and the lowest way of pairing its oxygens wasn't searched for.", "Some of these results are doubtful; see the notes after them."], "with_the_guest_on_the_face_of_the_wire": {"form": "1.3 Å beneath the outermost plane of the face of NiSi2, though open to the vacuum, with one Si site left empty 2.6 Å away", "r²SCAN": {"site_without_the_guest": {"neighbours": "2 Ni at a mean 2.44 Å and 3 Si at a mean 2.58 Å"}, "guest_off_that_site_A": 2.56, "guest_to_neighbours_A": {"Si": [2.17, 2.24, 2.24, 2.25], "Ni": [2.52, 2.56, 2.56]}, "largest_move_of_the_host_A": 0.25, "guest_Bader_charge_e": -0.43, "change_in_work_function_eV": -0.19, "segregation_energy_eV": 0.11}, "change_in_work_of_separation_eV_per_guest": {"r²SCAN": -0.78, "PBEsol": -0.66, "RPBE": -0.61}, "at_this_coverage": {"r²SCAN": {"J_m2": -0.14, "percent_of_the_clean_work": -2.5}}, "agreement": "The methods agree on the sign. In r²SCAN, PBEsol and RPBE it lowers the work of this parting, which may not be the easiest. They span 0.17 eV, or 22% of the largest."}, "with_the_guest_on_the_face_of_the_other_material": "No value is given. That parting may be the easier one.", "notes_on_the_results": {"doubts": ["A form on the faces that relaxed about 0.1 eV lower isn't counted, since in it the guest and another defect lie apart.", "The clean NiSi2 parts more easily within itself, so this isn't where the joint would break, and its own atoms may also gain by staying on the other face."]}}, "structure": {"about": "The lowest form at the interface, relaxed in r²SCAN, in Å, from the guest outwards. The interface is normal to z.", "cell": [[9.52, 3.298, 0.0], [-7.616, 6.596, 0.0], [-0.195, -0.336, 27.53]], "atoms": "Ni 0.00 0.00 0.00; Si -1.66 0.97 1.37; Si 1.73 0.92 1.34; Si -0.01 -2.09 1.25; Ni 2.04 -1.21 0.68; Si 0.01 2.03 -1.42; Ni 0.05 -0.04 -2.48; Ni -2.06 -1.25 0.67; Ni 0.11 2.38 0.83; Si -1.80 -1.07 -1.52; Si 1.83 -1.13 -1.53; Si -1.87 1.07 -3.06; Si -1.88 3.26 0.15; Si 1.98 1.12 -3.00; Si -0.01 -2.26 -3.05; Si 3.81 0.13 -0.10; Si 2.09 3.24 0.03; Si -1.68 -1.88 2.94; Si -1.30 0.34 3.66; Si -1.92 -3.43 0.00; Si 1.99 -3.40 0.03; Si -4.00 -0.20 0.02; Ni -3.74 2.00 0.77; Ni 3.70 -0.13 2.31; Ni -1.90 3.23 -2.25; Ni -3.72 0.00 -2.33; Ni 1.78 3.29 -2.32; O 0.16 0.19 4.42; Ni 0.07 -4.41 0.68; Ni 3.77 -0.15 -2.39; Ni -1.95 -3.31 -2.32; Ni 1.88 -3.40 -2.31; Ni 3.78 2.14 1.29; Ni 3.78 2.15 -1.32; Si -3.80 2.13 -1.50; Si 0.01 -0.04 -4.68; Si -3.75 -2.32 1.65; Si -0.04 -4.44 -1.56; Si 3.79 -2.39 1.45; Si -0.02 4.52 1.61; O 1.87 -1.88 4.45; O -2.20 1.31 4.60; Si -0.05 4.36 -3.04; Si 3.35 -1.79 3.76; Si 3.63 1.74 3.54; Si 3.79 -2.30 -3.02; Si -3.91 -2.18 -2.97; Si 0.93 -0.90 5.35; O 2.46 2.61 4.31; Ni 5.61 -1.11 0.71; Si -1.81 -4.14 3.67; Ni -1.93 1.07 -5.40; Ni 0.00 -2.27 -5.38; Ni 1.90 1.08 -5.42; Si -1.91 3.24 -4.58; Si 1.88 3.25 -4.60; Si -3.81 -0.06 -4.60; Si 3.79 -0.04 -4.64; Si 5.68 -1.15 -1.54; Si -1.93 -3.33 -4.60; Si 1.90 -3.38 -4.60; Si -5.72 1.10 1.57; O -0.14 -1.84 6.14; Si -5.73 0.92 -2.95; Si -1.90 -1.15 -6.12; Si 1.91 -1.15 -6.12; Si -0.02 2.16 -6.16; O -0.54 -4.81 4.45; O 1.90 -0.09 6.37; Si -2.99 2.42 5.46; Si 1.78 3.74 5.26; O 0.41 3.16 5.90; O -4.65 -1.63 4.62; O 4.26 -2.87 4.58; Ni -0.03 4.36 -5.39; Ni 3.81 -2.25 -5.36; Ni -3.82 -2.25 -5.40; O -2.78 -1.88 6.34; Si -1.40 -1.70 7.16; Si -3.83 2.15 -6.14; Si 3.80 2.14 -6.18; O -4.30 1.67 6.01; Si -0.02 -4.46 -6.13; O -2.08 2.92 6.70; O 4.56 -0.22 6.41; Si -0.57 3.25 7.18; O -1.28 -0.23 7.80; Si 5.66 0.55 5.51; Ni -5.73 1.02 -5.38; Si 3.22 -0.25 7.31; O 6.45 -0.66 4.73; Si -1.92 1.07 -7.72; Si 0.01 -2.26 -7.71; Si 1.89 1.07 -7.75; Si 5.69 -1.15 -6.18; O -0.11 2.13 8.24; Ni 1.90 -1.14 -8.42; Ni -1.87 -1.14 -8.42; Ni -0.04 2.17 -8.47; O 3.15 -1.68 8.06; Si -0.01 4.35 -7.72; Si 3.80 -2.25 -7.70; O -1.41 -2.82 8.32; Si -3.80 -2.27 -7.74; Si -0.71 0.79 8.92; Si -5.35 1.24 7.15; O 3.28 0.97 8.34; Si 0.02 -0.03 -9.29; O -4.85 -0.06 7.99; O -6.75 0.86 6.45; Ni -3.83 2.18 -8.43; Ni -0.01 -4.44 -8.45; Ni 3.82 2.12 -8.51; Si -5.73 1.04 -7.73; O 0.50 0.14 9.77; Si 2.61 -2.87 9.00; Si -3.78 -0.01 -9.18; Si 1.89 3.26 -9.25; Si -1.92 -3.34 -9.21; Si 3.80 -0.10 -9.30; Si 1.89 -3.33 -9.28; O -1.99 1.19 9.81; Si -2.03 -4.13 9.03; Si -1.95 3.21 -9.42; O -5.57 2.49 8.14; O 1.35 -2.35 9.86; Ni 5.70 -1.19 -8.50; O 2.69 3.11 9.68; Si -5.62 -1.02 9.05; O 7.06 -1.89 7.88; Si 0.72 -1.15 10.73; O -0.87 -4.73 9.95; Si 1.91 -1.14 -10.83; Si -1.86 -1.10 -10.85; Si -0.05 2.20 -10.87; O 3.85 -3.36 9.91; O -4.58 -1.49 10.20; Si -2.87 2.17 10.74; O -0.76 -1.44 11.30; Ni 0.08 0.03 -11.56; Si -3.87 2.12 -10.85; Si 3.75 2.14 -10.90; O 6.19 -0.47 9.95; Si -0.02 -4.40 -10.92; O 0.89 3.11 11.54; Ni -3.86 -0.08 -11.36; Ni -1.95 -3.37 -11.42; Ni 1.86 3.31 -11.47; O 1.73 -0.92 11.96; Ni 1.87 -3.29 -11.53; Ni 3.81 -0.06 -11.53; O -1.83 3.04 11.64; O -3.87 1.17 11.54; Si 5.48 0.52 11.02; Ni -2.02 3.10 -11.77; Si 5.66 -1.27 -10.93; O 4.22 -0.16 11.79; Si -0.06 -2.20 -12.35; Si 1.95 1.21 -12.38; O -3.01 -2.36 12.18; Si -0.42 2.98 12.46; Si -1.65 -1.63 12.64; Si -3.77 -2.21 -12.14; Si -0.06 4.38 -12.35; Si 2.99 -0.41 12.81; Si -7.61 0.76 10.71; Si -1.14 1.19 -13.14; O -0.37 1.57 13.24; O -6.52 1.56 11.61; Si -5.15 1.52 12.47; Si -5.72 1.03 -12.28; O -2.08 -0.28 13.44; Si 3.58 -2.70 -13.00; O -0.71 -2.57 13.60; O 2.87 -3.63 13.07; O 2.44 0.88 13.63; O 3.66 -1.08 -13.50; O -0.37 4.20 13.54; O -5.44 0.49 13.68"}, "run_times": ["relaxations with the learned potential PET-MAD, which propose the guest's sites, 3 runs (96 to 179 atoms): 39 to 698 s each on 16 vCPUs (AMD EPYC).", "r²SCAN relaxation, 4 runs (96 to 179 atoms): 122 to 405 s each on 8 vCPUs (AMD EPYC, AMD EPYC 9755, Intel Xeon).", "r²SCAN single point, with a search for lower electronic states, in the DFT code (96 atoms): 524 s on 8 vCPUs (AMD EPYC).", "r²SCAN single point, with a search for lower electronic states, in the DFT code, 3 runs (96 to 179 atoms): 370 to 3,480 s each on 16 vCPUs (AMD EPYC, Intel Xeon).", "PBEsol stresses of the perfect crystal, for its lattice, in the DFT code (3 atoms): 6 s on 16 vCPUs (AMD EPYC).", "PBEsol single point, with a search for lower electronic states, in the DFT code, 2 runs (96 atoms): 288 to 322 s each on 8 vCPUs (AMD EPYC, Intel Xeon).", "RPBE stresses of the perfect crystal, for its lattice, in the DFT code (3 atoms): 6 s on 16 vCPUs (AMD EPYC).", "RPBE single point, with a search for lower electronic states, in the DFT code, 2 runs (96 atoms): 309 to 368 s each on 8 vCPUs (AMD EPYC, Intel Xeon).", "r²SCAN relaxation, 20 runs (179 atoms): 273 to 2,407 s each on 16 vCPUs (AMD EPYC, Intel Xeon, Intel Xeon 6975P-C, Intel Xeon Platinum 8488C).", "r²SCAN single point, with a search for lower electronic states, in the DFT code, 7 runs (179 atoms): 260 to 784 s each on 32 vCPUs (AMD EPYC, Intel Xeon).", "PBEsol single point, with a search for lower electronic states, in the DFT code, 3 runs (179 atoms): 385 to 1,141 s each on 16 vCPUs (AMD EPYC, Intel Xeon).", "RPBE single point, with a search for lower electronic states, in the DFT code, 3 runs (179 atoms): 394 to 1,227 s each on 16 vCPUs (Intel Xeon).", "r²SCAN relaxation (179 atoms): 16 s on one H100.", "r²SCAN single point, with a search for lower electronic states, in the DFT code, 3 runs (179 atoms): 42 to 47 s each on one H100.", "PBEsol single point, with a search for lower electronic states, in the DFT code, 2 runs (179 atoms): 30 to 32 s each on one H100.", "RPBE single point, with a search for lower electronic states, in the DFT code, 2 runs (179 atoms): 35 s each on one H100."]}